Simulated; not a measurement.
{"formula": "C14H28N12O10", "space_group": "P-1", "property": "electric field gradients and quadrupole couplings", "method": {"name": "r²SCAN+rVV10", "program": "dft", "known_error": "In our tests on 74 crystals, 83 quadrupole couplings of various elements lay typically 10% from the measured ones, and within 25% four times in five, though small ones can be far off."}, "notes": ["The gradients are for atoms at rest. Vzz is the tensor's principal value of largest size. A coupling is the size of eQVzz/h, for the isotope's tabulated quadrupole moment Q (Stone, IAEA, INDC(NDS)-0833, 2021). A site's number counts its element's sites in the structure's order.", "Our tests had no ²H, and no ¹⁴N in a molecule. Where water or a CH₃, NH₃ or NH₄ group turns, a measured coupling is an average, and can be far smaller.", "The remaining notes are on the crystal's structure and ground state.", "In a crystal of molecules, the gap in r²SCAN+rVV10 was typically 35 to 45% narrower than by G₀W₀ in our tests."], "caution": "Some of these results are doubtful; see the notes after them.", "values": {"sites": {"C1": {"Vzz_1e21_V_per_m2": 4.05, "asymmetry": 0.75}, "C2": {"Vzz_1e21_V_per_m2": 2.54, "asymmetry": 0.81}, "C3": {"Vzz_1e21_V_per_m2": 0.94, "asymmetry": 0.63}, "C4": {"Vzz_1e21_V_per_m2": 2.55, "asymmetry": 0.77}, "C5": {"Vzz_1e21_V_per_m2": 4.08, "asymmetry": 0.42}, "C6": {"Vzz_1e21_V_per_m2": 2.87, "asymmetry": 0.17}, "C7": {"Vzz_1e21_V_per_m2": 0.62, "asymmetry": 0.6}, "H1": {"Vzz_1e21_V_per_m2": 2.56, "asymmetry": 0.23, "isotope": "2H", "quadrupole_coupling_size_MHz": 0.177, "highest_NQR_line_MHz": 0.142}, "H2": {"Vzz_1e21_V_per_m2": 1.43, "asymmetry": 0.26, "isotope": "2H", "quadrupole_coupling_size_MHz": 0.099, "highest_NQR_line_MHz": 0.081}, "H3": {"Vzz_1e21_V_per_m2": 2.73, "asymmetry": 0.05, "isotope": "2H", "quadrupole_coupling_size_MHz": 0.189, "highest_NQR_line_MHz": 0.144}, "H4": {"Vzz_1e21_V_per_m2": 2.87, "asymmetry": 0.2, "isotope": "2H", "quadrupole_coupling_size_MHz": 0.199, "highest_NQR_line_MHz": 0.159}, "H5": {"Vzz_1e21_V_per_m2": 2.86, "asymmetry": 0.21, "isotope": "2H", "quadrupole_coupling_size_MHz": 0.198, "highest_NQR_line_MHz": 0.159}, "H6": {"Vzz_1e21_V_per_m2": 2.62, "asymmetry": 0.04, "isotope": "2H", "quadrupole_coupling_size_MHz": 0.181, "highest_NQR_line_MHz": 0.137}, "H7": {"Vzz_1e21_V_per_m2": 3.33, "asymmetry": 0.14, "isotope": "2H", "quadrupole_coupling_size_MHz": 0.23, "highest_NQR_line_MHz": 0.181}, "H8": {"Vzz_1e21_V_per_m2": 2.77, "asymmetry": 0.03, "isotope": "2H", "quadrupole_coupling_size_MHz": 0.191, "highest_NQR_line_MHz": 0.145}, "H9": {"Vzz_1e21_V_per_m2": 4.21, "asymmetry": 0.12, "isotope": "2H", "quadrupole_coupling_size_MHz": 0.291, "highest_NQR_line_MHz": 0.227}, "H10": {"Vzz_1e21_V_per_m2": 2.72, "asymmetry": 0.22, "isotope": "2H", "quadrupole_coupling_size_MHz": 0.188, "highest_NQR_line_MHz": 0.151}, "H11": {"Vzz_1e21_V_per_m2": 3.16, "asymmetry": 0.18, "isotope": "2H", "quadrupole_coupling_size_MHz": 0.219, "highest_NQR_line_MHz": 0.174}, "H12": {"Vzz_1e21_V_per_m2": 3.25, "asymmetry": 0.16, "isotope": "2H", "quadrupole_coupling_size_MHz": 0.225, "highest_NQR_line_MHz": 0.178}, "H13": {"Vzz_1e21_V_per_m2": 2.71, "asymmetry": 0.03, "isotope": "2H", "quadrupole_coupling_size_MHz": 0.187, "highest_NQR_line_MHz": 0.141}, "H14": {"Vzz_1e21_V_per_m2": 3.32, "asymmetry": 0.16, "isotope": "2H", "quadrupole_coupling_size_MHz": 0.23, "highest_NQR_line_MHz": 0.181}, "O1": {"Vzz_1e21_V_per_m2": 11.6, "asymmetry": 0.08, "isotope": "17O", "quadrupole_coupling_size_MHz": 7.19, "highest_NQR_line_MHz": 2.15}, "O2": {"Vzz_1e21_V_per_m2": 10.1, "asymmetry": 0.85, "isotope": "17O", "quadrupole_coupling_size_MHz": 6.27, "highest_NQR_line_MHz": 1.7}, "O3": {"Vzz_1e21_V_per_m2": -13.3, "asymmetry": 0.31, "isotope": "17O", "quadrupole_coupling_size_MHz": 8.22, "highest_NQR_line_MHz": 2.42}, "O4": {"Vzz_1e21_V_per_m2": -12.7, "asymmetry": 0.54, "isotope": "17O", "quadrupole_coupling_size_MHz": 7.88, "highest_NQR_line_MHz": 2.25}, "O5": {"Vzz_1e21_V_per_m2": -14.4, "asymmetry": 0.82, "isotope": "17O", "quadrupole_coupling_size_MHz": 8.91, "highest_NQR_line_MHz": 2.43}, "N1": {"Vzz_1e21_V_per_m2": -6.95, "asymmetry": 0.39, "Vzz_axis": "at 89° to the line to its nearest atom, an H", "isotope": "14N", "quadrupole_coupling_size_MHz": 3.44, "highest_NQR_line_MHz": 2.91}, "N2": {"Vzz_1e21_V_per_m2": -6.27, "asymmetry": 0.56, "Vzz_axis": "at 89° to the line to its nearest atom, an H", "isotope": "14N", "quadrupole_coupling_size_MHz": 3.1, "highest_NQR_line_MHz": 2.76}, "N3": {"Vzz_1e21_V_per_m2": 6.15, "asymmetry": 0.7, "Vzz_axis": "at 32° to its shortest bond (to C)", "isotope": "14N", "quadrupole_coupling_size_MHz": 3.04, "highest_NQR_line_MHz": 2.81}, "N4": {"Vzz_1e21_V_per_m2": -6.54, "asymmetry": 0.5, "Vzz_axis": "at 89° to the line to its nearest atom, an H", "isotope": "14N", "quadrupole_coupling_size_MHz": 3.23, "highest_NQR_line_MHz": 2.82}, "N5": {"Vzz_1e21_V_per_m2": 6.16, "asymmetry": 0.68, "Vzz_axis": "at 32° to its shortest bond (to C)", "isotope": "14N", "quadrupole_coupling_size_MHz": 3.04, "highest_NQR_line_MHz": 2.8}, "N6": {"Vzz_1e21_V_per_m2": -6.48, "asymmetry": 0.41, "Vzz_axis": "at 89° to the line to its nearest atom, an H", "isotope": "14N", "quadrupole_coupling_size_MHz": 3.2, "highest_NQR_line_MHz": 2.73}}}, "structure": {"cell": {"a": 6.912, "b": 7.775, "c": 9.535, "alpha": 88.04, "beta": 84.09, "gamma": 91.72}, "sites": [["C", "2i", 0.0564, 0.3989, 0.3156], ["C", "2i", 0.0651, 0.0545, 0.7056], ["C", "2i", 0.0862, 0.4583, 0.4605], ["C", "2i", 0.2593, 0.0591, 0.8944], ["C", "2i", 0.2748, 0.643, 0.035], ["C", "2i", 0.3547, 0.9212, 0.6938], ["C", "2i", 0.4194, 0.5289, 0.9574], ["H", "2i", 0.0003, 0.185, 0.8937], ["H", "2i", 0.1046, 0.5986, 0.8388], ["H", "2i", 0.1302, 0.3457, 0.5194], ["H", "2i", 0.1316, 0.9301, 0.4413], ["H", "2i", 0.1914, 0.8297, 0.2775], ["H", "2i", 0.2147, 0.5461, 0.4464], ["H", "2i", 0.1824, 0.1843, 0.0762], ["H", "2i", 0.3386, 0.4181, 0.9228], ["H", "2i", 0.3606, 0.4227, 0.6574], ["H", "2i", 0.3987, 0.0762, 0.0739], ["H", "2i", 0.3917, 0.2057, 0.3317], ["H", "2i", 0.4731, 0.7871, 0.5246], ["H", "2i", 0.4807, 0.6003, 0.8612], ["H", "2i", 0.475, 0.6664, 0.2708], ["O", "2i", 0.0989, 0.5471, 0.7389], ["O", "2i", 0.1211, 0.6776, 0.9774], ["O", "2i", 0.1738, 0.3062, 0.2521], ["O", "2i", 0.3092, 0.7011, 0.151], ["O", "2i", 0.4559, 0.3349, 0.6443], ["N", "2i", 0.0966, 0.1077, 0.8365], ["N", "2i", 0.0989, 0.8994, 0.3426], ["N", "2i", 0.1933, 0.9605, 0.6317], ["N", "2i", 0.2791, 0.1076, 0.0236], ["N", "2i", 0.3915, 0.9662, 0.8243], ["N", "2i", 0.4878, 0.8292, 0.6227]], "relaxed_in": "r²SCAN+rVV10", "starting_structure": "a measured one from the Crystallography Open Database"}, "ground_state": {"method": "r²SCAN+rVV10", "program": "dft", "energy_above_hull_meV_per_atom": 69, "magnetic_order": "none"}, "notes_on_the_results": {"notes": ["By Löwdin's projections, N1's p orbital along the axis of Vzz holds 1.58 electrons, and the two across it 1.25 each on average; N4's p orbital along the axis of Vzz holds 1.63 electrons, and the two across it 1.30 each on average; N6's p orbital along the axis of Vzz holds 1.63 electrons, and the two across it 1.29 each on average. These counts move charge from anions to cations, so they compare only between sites with like neighbours, and to about 0.03 electron. In our tests such counts followed large changes of a gradient, but not always those of about 10%.", "Where the asymmetry is near 1, Vzz's sign and axis say little.", "The remaining notes are on the crystal's structure and ground state.", "Its volume ends 8% smaller than in the measured structure from which it began. The calculation leaves out thermal and zero-point expansion."]}, "run_times": {"this_property": ["r²SCAN+rVV10 single point with electric field gradients (64 atoms, 80 k-points): 24 s on 16 vCPUs (AMD EPYC).", "r²SCAN+rVV10 single point (64 atoms, 80 k-points): 38 s on 16 vCPUs (AMD EPYC).", "Together these used 17 vCPU-minutes."]}}